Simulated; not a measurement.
{"formula": "Zr3Ti2Ir3", "space_group": "P6_3/mcm", "property": "Mössbauer parameters", "of": {"nucleus": "193Ir"}, "method": {"name": "r²SCAN", "program": "dft", "known_error": "These runs use the DFT code's usual PAW data, as the ground state did."}, "notes": ["The hyperfine field rests on the calculated magnetic order, leaves out its orbital and dipolar parts, which can be as large, and isn't given as a value. It has hardly been tested at this nucleus, and may be several times off.", "Spin–orbit coupling is left out, which can move the gradients at and beside Ir. In our tests it moved some heavy elements' by next to nothing, and Bi's in Bi₂Se₃ by over half.", "The gradients are those of the magnetic state, whose order, uneven filling of the orbitals or slight distortion can give a site a gradient or an asymmetry that the structure's symmetry forbids."], "caution": "The crystal's structure or ground state is in some doubt; see the notes after the results.", "structure": {"cell": {"a": 7.897, "c": 5.285}, "sites": [["Zr", "6g", 0.2477, 0, 0.25], ["Ti", "4d", "1/3", "2/3", 0], ["Ir", "6g", 0.5944, 0, 0.25]], "relaxed_in": "r²SCAN", "starting_structure": "a guess, made by putting other elements into another crystal's structure, and relaxing or resizing it with learned potentials"}, "values": {"sites": {"Ir": {"isomer_shift_mm_per_s": 2.16, "quadrupole_splitting_mm_per_s": 0.78, "Vzz_1e21_V_per_m2": 5.0, "asymmetry": 0.24, "Vzz_axis": "at right angles to c (towards a neighbouring Zr)", "contact_hyperfine_field_T": null}}}, "ground_state": {"method": "r²SCAN", "program": "dft", "energy_above_hull_meV_per_atom": 1, "magnetic_order": "antiferromagnetic", "kind_of_order_is_decided_in_this_method": false}, "notes_on_the_results": {"notes": ["The parameters are for atoms at rest. Velocities are for the γ ray of 73 keV. The splitting has the sign of eQVzz, for the ground level's tabulated quadrupole moment Q of +751 mb (Stone, IAEA, INDC(NDS)-0833, 2021).", "At Ir the calculation gives a contact hyperfine field of zero.", "By Löwdin's projections in the DFT code, Ir's d orbitals hold 7.99 electrons, and dxy + dx²−y² − (dxz + dyz)/2 − dz² is +0.01, with z along the axis of Vzz. These counts move charge from anions to cations, so they compare only between sites with like neighbours, and to about 0.03 electron. A positive imbalance makes Vzz more positive, but uneven p orbitals, which aren't counted, often outweigh it.", "The isomer shift is against Ir metal, from the density at the nucleus by a straight line that is fitted to the measured shifts of 7 sites. So few sites make the known error itself unsure, and five of them are complex ions, which we calculated in salts of our own choice.", "The remaining notes are on the crystal's structure and ground state.", "The magnetic order is undecided, since the lowest states are too close to rank with confidence. DFT often gives a metal weak moments that the real one lacks, so this one's may not be real."]}, "run_times": {"this_property": ["r²SCAN single point with electric field gradients (16 atoms, 768 k-points, spin-polarised): 5.3 min on 4 vCPUs (Intel Xeon).", "r²SCAN single point with electric field gradients on a coarser k-mesh as a check (16 atoms, 490 k-points, spin-polarised): 6.4 min on 4 vCPUs (Intel Xeon).", "r²SCAN single point (16 atoms, 490 k-points, spin-polarised): 93 s on 16 vCPUs (AMD EPYC).", "Together these used 72 vCPU-minutes."]}}